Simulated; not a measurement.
{"formula": "Na3In2GaO6", "space_group": "C2/m", "property": "relaxed structure and formation energy", "method": {"name": "r²SCAN", "program": "dft", "known_error": "On oxides and halides in our tests, it missed measured formation enthalpies by 0.07 eV per atom and volumes by 1% on average. Its competing phases and elements may have used any of our builds. Put on one zero, their energies agreed within 0.13 meV per atom in nine of ten, but about one magnetic run in fifty ended in another state."}, "notes": ["A learned potential took the relaxation's first steps, and DFT finished it. No distortion of lower symmetry was looked for, except any that an order of spins or orbitals brings, so the crystal may be unstable against one.", "The hull is built from a list of measured and predicted phases of these elements, in the same method. Most of those were relaxed by a learned potential and then loosely by DFT, which in a few left the potential's cell as it was.", "A label such as Na1 counts that element's sites, in the structure's order.", "The formation energy is relative to bcc Na, tetragonal In, α-Ga and O₂ molecules.", "Our list of phases has no other structure of this formula, so none was compared.", "The gap in r²SCAN is typically 20 to 30% too narrow, by our tests."], "values": {"formation_energy_eV_per_atom": -1.916, "energy_above_hull_meV_per_atom": 24, "cohesive_energy_eV_per_atom": 4.24, "band_gap_eV": 2.97, "gap_is_direct": false, "least_direct_gap_eV": 3.06, "density_g_per_cm3": 5.51, "volume_Å3_per_atom": 11.66, "magnetic_order": "none", "dimensions_of_bonding": 3, "is_polar": false, "nearest_neighbours_Å": {"Ga–O": 2.04, "In–O": 2.19, "Na–O": 2.36}, "neighbours": {"Na1": "6 O (4 at 2.37 and 2 at 2.50 Å) [NaO₆ octahedron, angles 78 to 102°]", "Na2": "6 O (2 at 2.36, 2 at 2.37 and 2 at 2.51 Å) [NaO₆ octahedron, angles 78 to 100°]", "In": "6 O at 2.19 Å [InO₆ octahedron, angles 80 to 96°]", "Ga": "6 O (2 at 2.04 and 4 at 2.05 Å) [GaO₆ octahedron]", "O1": "1 Ga at 2.04 Å, 2 In at 2.19 Å and 3 Na (2 at 2.36 and 1 at 2.50 Å)", "O2": "1 Ga at 2.05 Å, 2 In at 2.19 Å and 3 Na (2 at 2.37 and 1 at 2.51 Å)"}, "shortest_distances_of_other_pairs_Å": {"Na–Na": 3.11, "In–In": 3.16, "In–Ga": 3.16, "Na–Ga": 3.25, "Na–In": 3.26}, "lowest_mixture_of_other_formulas": [{"formula": "NaInO2", "space_group": "R-3m", "share_of_atoms": 0.667, "formation_energy_eV_per_atom": -1.88, "structure_is_from": "the Materials Project"}, {"formula": "NaGaO2", "space_group": "Pna2_1", "share_of_atoms": 0.333, "formation_energy_eV_per_atom": -2.06, "structure_is_from": "the Materials Project"}], "energy_above_that_mixture_meV_per_atom": 24}, "structure": {"cell": {"a": 5.467, "b": 9.477, "c": 5.701, "beta": 108.65}, "sites": [["Na", "2a", 0, 0, 0], ["Na", "4g", 0, 0.336, 0], ["In", "4h", 0, 0.1669, 0.5], ["Ga", "2d", 0, 0.5, 0.5], ["O", "4i", 0.2561, 0, 0.7058], ["O", "8j", 0.2263, 0.3431, 0.7091]], "relaxed_in": "r²SCAN", "before_relaxation": {"source": "a calculated one from the Alexandria database", "space_group": "C2/m", "cell": {"a": 5.542, "b": 9.608, "c": 5.806, "beta": 108.56}, "sites": [["Na", "2a", 0, 0, 0], ["Na", "4g", 0, 0.3363, 0], ["In", "4h", 0, 0.1669, 0.5], ["Ga", "2d", 0, 0.5, 0.5], ["O", "4i", 0.2556, 0, 0.7056], ["O", "8j", 0.2264, 0.3429, 0.7089]]}}, "notes_on_the_results": {"notes": ["Through its 6 O, each Na shares edges with 6 Na, 4 In and 2 Ga, and corners with 4 In and 2 Ga. Through its 6 O, In shares edges with 6 Na, 3 In and 3 Ga, and corners with 6 Na. Through its 6 O, Ga shares edges with 6 Na and 6 In, and corners with 6 Na.", "No moments survive from a start with parallel spins.", "The band gap is indirect, from a point near k = (0.33, 1, −0.27) to Γ. The least direct gap lies at Γ. Here k is in the reciprocal axes of the conventional cell."]}, "run_times": {"relaxation_and_ground_state": ["The learned potential PET-MAD, first guess at the structure, which DFT may not use (12 atoms): 14 s on 4 vCPUs (AMD EPYC).", "r²SCAN single point, 2 runs (12 atoms): 11 s (294 k-points) and 16 s (80 k-points, spin-polarised) on 4 vCPUs.", "r²SCAN relaxation (12 atoms, 80 k-points, 5 steps): 18 s on 4 vCPUs (Intel Xeon).", "r²SCAN single point with band energies (12 atoms, 80 k-points, bands at 151 k-points): 10 s on 16 vCPUs (Intel Xeon).", "r²SCAN single point with band energies, 2 runs (12 atoms, 80 k-points): 6 s (bands at 27 k-points) and 7 s (bands at 59 k-points) on 4 vCPUs (AMD EPYC).", "Together these used 7.5 vCPU-minutes."]}}